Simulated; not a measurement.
{"formula": "Pb2(BO3)Br", "space_group": "P321", "property": "refractive index and optical absorption", "method": {"name": "r²SCAN by independent particles, moved to HSE06's gap, without excitons, local fields, phonons or spin–orbit coupling", "program": "dft", "known_error": "In our tests on 54 crystals with direct gaps over 1.2 eV, it missed the refractive index measured below the gap by 3% on average, while Abbe numbers were about a quarter too high, and absorption near the edge was often only half the measured."}, "notes": ["If p, d or f levels of Pb form a band edge, spin–orbit coupling mixes them, which can shrink the spread between polarisations.", "The onsets share the error of HSE06's gap. In our tests on ten halides of Tl or Pb, HSE06 without spin–orbit coupling missed the measured gap by 0.3 eV on average, either way.", "In our tests on five halides of Tl or Pb, HSE06's gap with the coupling was 0.4 to 1.0 eV narrower than the measured one.", "The remaining notes are on the crystal's structure and ground state.", "The gap in r²SCAN is typically 20 to 30% too narrow, by our tests.", "With spin–orbit coupling a gap in r²SCAN is usually too narrow, so it needn't be nearer the real one than the gap without."], "caution": "Some of these results are doubtful; see the notes after them.", "structure": {"cell": {"a": 4.99, "c": 6.79}, "sites": [["Pb", "2d", "1/3", "2/3", 0.21], ["B", "1a", 0, 0, 0], ["O", "3e", 0.7238, 0, 0], ["Br", "1b", 0, 0, 0.5]], "relaxed_in": "r²SCAN", "starting_structure": "a calculated one from the Open Quantum Materials Database"}, "values": {"refractive_index_at_long_wavelengths": 2.0, "electronic_permittivity": 4.01, "refractive_index_at_589_nm": 2.07, "refractive_index_at_589_nm_by_polarisation": {"across c": 2.08, "along c": 2.05}, "birefringence_at_long_wavelengths": 0.02, "birefringence_at_589_nm": 0.025, "abbe_number": 21, "onset_of_direct_absorption_at_1_per_μm_eV": 4.4, "onset_above_band_gap_eV": 0.12, "onset_of_direct_absorption_at_10_per_μm_eV": 4.67, "direct_absorption_at_589_nm_per_μm": 0, "efficiency_of_an_ideal_solar_cell_0.5_μm_thick_by_direct_absorption_percent": 0.0}, "ground_state": {"method": "r²SCAN", "program": "dft", "energy_above_hull_meV_per_atom": 0, "magnetic_order": "none"}, "notes_on_the_results": {"notes": ["Every transition is moved up by 0.59 eV, which makes the least direct gap 4.40 eV, as in HSE06. The band gap in HSE06 is 4.28 eV, and without phonons nothing is absorbed between the two.", "The transition across r²SCAN's least direct gap, at M, is allowed: its Kane energy 2|p|²/m is 1.0 eV, as a mean over polarisations (1.4 across c and 0.17 along c).", "Some polarisation reaches 1 per μm at 4.40 eV, and at 4.75 eV all of them do, a spread of 0.35 eV. By axis, it is first reached at 4.40 eV across c and 4.75 eV along c.", "Up to 11 eV, the mean ε₂, smoothed, has peaks of 7.3 at 5.8 eV, 7.2 at 6.5 eV and 3.0 at 9.8 eV.", "Spin–orbit coupling, which is left out, narrows the least direct gap by 0.39 eV, and may move the onsets by as much."]}, "run_times": {"this_property": ["HSE06 single point with band energies (7 atoms, 36 k-points, bands at 1 k-point): 9 s on 16 vCPUs (AMD EPYC).", "r²SCAN single point with independent-particle optics, 2 runs (7 atoms, 144 k-points): 13 s (1 k-point for the optics, 16 empty bands) and 5.7 min (29 empty bands) on 4 vCPUs (AMD EPYC).", "Together these used 26 vCPU-minutes."]}}